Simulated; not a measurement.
{"formula": "MgCo4Al8", "space_group": "I4/mmm", "property": "plasma frequency and Fermi velocity", "method": {"name": "r²SCAN", "program": "The DFT code and BoltzTraP2 26.3.1", "known_error": "In our tests on 28 metals, its plasma frequencies missed the measured ones by 13% in the median and were mostly too high, most of all in the magnets Fe and FeSn, at 1.7 and 2.6 times the measured."}, "notes": ["BoltzTraP2 interpolated the bands from 1408 irreducible k-points. The sums over the Fermi surface are at 300 K, without spin–orbit coupling. The plasma frequency is Drude's, unscreened. All electrons are taken to have one mean free path λ, which isn't calculated. Correlations that make electrons heavier are left out.", "These are the figures of the magnetic order that is given, and can change much with that order.", "The remaining notes are on the crystal's structure and ground state.", "r²SCAN puts the magnetic metals Cr, Fe and Co too low in energy beside many of their compounds, so one that has been made can seem unstable, most of all where that element is among its competing phases.", "r²SCAN can give a metal moments that are too large, or that the real one lacks, and can choose the wrong order."], "caution": "The crystal's structure or ground state is in some doubt; see the notes after the results.", "structure": {"cell": {"a": 8.393, "c": 5.052}, "sites": [["Mg", "2a", 0, 0, 0], ["Co", "8f", 0.25, 0.25, 0.25], ["Al", "8i", 0.3349, 0, 0], ["Al", "8j", 0.2751, 0.5, 0]], "relaxed_in": "r²SCAN", "starting_structure": "a guess, made by putting other elements into a known structure and scaling its cell"}, "values": {"plasma_frequency_eV": 3.39, "rms_fermi_velocity_1e5_m_per_s": 3.78, "resistivity_times_mean_free_path_1e-16_ohm_m2": 18.0, "lowest_plasma_frequency_eV": 3.09, "highest_plasma_frequency_eV": 3.53, "resistivity_times_mean_free_path_along_best_axis_1e-16_ohm_m2": 17.0, "resistivity_times_mean_free_path_along_worst_axis_1e-16_ohm_m2": 20.2, "spin_polarisation_of_current_percent": 10}, "ground_state": {"method": "r²SCAN", "program": "dft", "energy_above_hull_meV_per_atom": 92, "magnetic_order": "ferromagnetic"}, "notes_on_the_results": {"notes": ["The plasma frequency is 3.53 eV in the ab plane and 3.09 along c, with a root mean square of 3.39.", "The resistivity times λ is 17.0 × 10⁻¹⁶ Ω m² in the ab plane and 20.2 along c, with a harmonic mean of 18.0.", "The mean plasma frequency is 2.52 eV for the majority spin and 2.27 eV for the minority spin, which add in squares. In these sums the two spins have 0.16 and 0.27 states per eV and atom, with root-mean-square velocities of 4.62 and 3.19 × 10⁵ m/s. With one relaxation time, the current's spin polarisation is 10%, in favour of the majority spin.", "The remaining notes are on the crystal's structure and ground state.", "In its magnetic order, a distortion strains the crystal by up to 0.2% and shifts atoms by up to 0.02 Å, which is averaged out in the structure that is given."]}, "run_times": {"this_property": ["r²SCAN single point with band energies, 9 runs (13 atoms, 640 k-points, spin-polarised): from 23 s (bands at 82 k-points) to 40 s (bands at 470 k-points) on 16 vCPUs (AMD EPYC), summing to 4.5 min.", "BoltzTraP2, band interpolation and Boltzmann transport, 4 runs (13 atoms): from 7 s (18 bands, 200 irreducible k-points) to 16 s (18 bands, 1,408 irreducible k-points) on 4 vCPUs (AMD EPYC), summing to 39 s.", "Together these used 74 vCPU-minutes."]}}